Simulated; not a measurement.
{"formula": "YNbSi", "space_group": "I4/mmm", "property": "altermagnetism and spin splitting", "method": {"name": "r²SCAN", "program": "dft", "known_error": "Its classing of a given order agreed with a second analysis for all 137 antiferromagnets in our tests, so it is as sure as the calculated order and structure."}, "notes": ["These values belong to the calculated collinear order, which may well not be the real one, and another order would have others.", "The remaining notes are on the crystal's structure and ground state.", "r²SCAN can give a metal moments that are too large, or that the real one lacks, and can choose the wrong order."], "values": {"is_altermagnet": false, "largest_spin_moment_within_a_sphere_μB": 0.18}, "structure": {"cell": {"a": 3.977, "c": 15.709}, "sites": [["Y", "4e", 0, 0, 0.176], ["Nb", "4c", 0, 0.5, 0], ["Si", "4e", 0, 0, 0.3782]], "relaxed_in": "r²SCAN", "starting_structure": "a calculated one from the Alexandria database"}, "ground_state": {"method": "r²SCAN", "program": "dft", "energy_above_hull_meV_per_atom": 39, "magnetic_order": "antiferromagnetic"}, "notes_on_the_results": {"notes": ["In the calculated order, spins are parallel out to 3.98 Å, and opposed in all of the Y–Y pairs at 5.53 Å and in none at 5.62 Å. The real crystal's pattern can be another.", "It isn't an altermagnet, since a translation takes one spin's atoms to the other's, which makes the two spins' bands the same at every k-point. None of the orders that were searched is one.", "The remaining notes are on the crystal's structure and ground state.", "The crystal lies 39 meV per atom above another structure of this formula, one from OQMD in space group P4/nmm."]}}